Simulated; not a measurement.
{"formula": "PdSe", "space_group": "P4_2/m", "property": "lattice thermal conductivity", "of": {"temperature_K": 300}, "method": {"name": "the phonons' Boltzmann equation with three-phonon, four-phonon and isotope scattering but none by electrons, and wave-like tunnelling between branches, on forces from r²SCAN", "program": "The DFT code, phono3py 4.13 and FourPhonon 1.3, with our own scripts for the force constants", "known_error": "In our test of r²SCAN near 300 K on 44 crystals that are bonded in three dimensions, it lay typically 13% above single crystals' measured values and 50% above polycrystals', and one in ten was off by a factor of 2. None of those was a metal or a magnet, or held hydrogen."}, "notes": ["The conductivity is a mean over directions, for the perfect lattice as it is at 0 K, whether or not that survives to this temperature.", "The force constants were fitted to the forces in 86 randomly displaced supercells, without the long-range forces of Born charges, which need a gap.", "In r²SCAN the crystal has no gap, or one of under 0.1 eV. Heat that electrons carry, which is most of a good metal's, is left out, and so is their scattering of phonons. In our test, InAs, InSb and black phosphorus, whose calculated gaps are under 0.1 eV, came within 13% of their measured conductivities. Cu, TiC and θ-TaN came within 15% of the lattice's part in published calculations that have that scattering, but W was 4 times as high. Al was about 2 to 3.5 times as high as published even without it. TiN, HfN, TaC and NbC, which were checked for their high values, were 4 to 9 times as high as published lattice parts.", "The strongest bonds set the cubic forces' share, which says little of a loosely held atom.", "The carriers' medians are weighted by the heat that each mode carries, and that of the free path needn't be the product of the other two. These medians follow whichever modes still carry the heat, so more scattering can raise them.", "Branches are counted from the lowest at each wavevector.", "The phonons' mesh has 567 wavevectors, and a listed mode's share of the heat is that of all its equivalent wavevectors together. The modes nearest Γ also stand for the longer waves that the mesh misses, so their shares, and those of the lowest frequencies, depend on the mesh.", "Tunnelling between branches is in the conductivity, and is left out of the shares of the heat and of the medians.", "The grains' walls are taken to scatter every phonon. The values by axis within one grain have the bulk crystal's tunnelling.", "An element's sites are numbered in the order in which the structure lists them.", "The heat capacity and the diffusivity too are the vibrations' alone.", "The supercells' electrons are smeared by 0.2 eV, which weakens any anomaly that comes from the Fermi surface.", "Wavevectors q are in the reciprocal axes of the conventional cell."], "caution": "The crystal's structure or ground state is in some doubt; see the notes after the results.", "values": {"conductivity_W_per_m_K": 9.4, "conductivity_by_axis_W_per_m_K": {"a": 10, "b": 10, "c": 7.5}, "isotopically_pure_conductivity_W_per_m_K": 9.7, "conductivity_in_100_nm_grains_W_per_m_K": 4.6, "conductivity_by_axis_within_one_100_nm_grain_W_per_m_K": {"a": 5.1, "b": 5.1, "c": 3.5}, "frequency_below_which_heat_is_carried_in_100_nm_grains_cm-1": {"50%": 52, "90%": 129}, "percent_of_heat_by_the_lowest_three_branches_in_100_nm_grains": 59, "lattice_thermal_diffusivity_mm2_per_s": 4.8, "isochoric_heat_capacity_MJ_per_m3_K": 1.95, "heat_carriers": {"median_free_path_nm": 110, "median_speed_km_per_s": 2.0, "median_lifetime_ps": 52, "percent_of_heat_capacity_that_carries_half_the_heat": 0.99}, "frequency_below_which_heat_is_carried_cm-1": {"50%": 37, "90%": 95}, "percent_of_heat_by_frequency_cm-1": {"0 to 20": 18, "20 to 40": 39, "40 to 60": 22, "60 to 80": 8, "80 to 100": 5, "100 to 120": 3, "120 to 140": 2, "over 140": 4}, "percent_of_heat_by_branch": {"1": 30, "2": 29, "3": 19, "4": 2, "5": 2, "6": 2, "7 to 48": 16}, "modes_that_carry_the_most_heat": [{"branch": 3, "at": "q = (1/9, 0, 1/7)", "equivalent_wavevectors": 8, "frequency_cm-1": 37, "speed_km_per_s": 4.0, "lifetime_ps": 74, "percent_of_heat": 4.0}, {"branch": 3, "at": "q = (1/9, 0, 0)", "equivalent_wavevectors": 4, "frequency_cm-1": 24, "speed_km_per_s": 4.3, "lifetime_ps": 130, "percent_of_heat": 3.9}, {"branch": 2, "at": "q = (1/9, 0, 0)", "equivalent_wavevectors": 4, "frequency_cm-1": 11, "speed_km_per_s": 2.5, "lifetime_ps": 350, "percent_of_heat": 3.5}, {"branch": 1, "at": "q = (1/9, 0, 1/7)", "equivalent_wavevectors": 8, "frequency_cm-1": 15, "speed_km_per_s": 2.0, "lifetime_ps": 220, "percent_of_heat": 3.0}, {"branch": 3, "at": "q = (1/9, 1/9, 1/7)", "equivalent_wavevectors": 8, "frequency_cm-1": 43, "speed_km_per_s": 4.0, "lifetime_ps": 54, "percent_of_heat": 2.4}, {"branch": 3, "at": "q = (1/9, 1/9, 0)", "equivalent_wavevectors": 4, "frequency_cm-1": 33, "speed_km_per_s": 4.2, "lifetime_ps": 93, "percent_of_heat": 2.4}, {"branch": 3, "at": "q = (0, 0, 1/7)", "equivalent_wavevectors": 2, "frequency_cm-1": 31, "speed_km_per_s": 4.4, "lifetime_ps": 110, "percent_of_heat": 2.3}, {"branch": 2, "at": "q = (1/9, 0, 1/7)", "equivalent_wavevectors": 8, "frequency_cm-1": 19, "speed_km_per_s": 2.3, "lifetime_ps": 130, "percent_of_heat": 2.2}], "heat_capacity_weighted_anharmonic_linewidth_percent_of_frequency": 0.63, "cubic_forces_at_classical_thermal_displacements_percent_of_harmonic": 17, "four_phonon_percent_of_heat_carrying_phonons_scattering": 12, "tunnelling_percent_of_conductivity": 2}, "structure": {"cell": {"a": 6.789, "c": 6.96}, "sites": [["Pd", "2c", 0, 0.5, 0], ["Pd", "2e", 0, 0, 0.25], ["Pd", "4j", 0.4683, 0.2599, 0], ["Se", "8k", 0.1935, 0.3077, 0.229]], "relaxed_in": "r²SCAN", "starting_structure": "a calculated one from the Materials Project"}, "ground_state": {"method": "r²SCAN", "program": "dft", "energy_above_hull_meV_per_atom": 0, "magnetic_order": "none"}, "notes_on_the_results": {"notes": ["The conductivity would be 17% higher without four-phonon scattering, and unchanged in the relaxation-time approximation.", "Our own correction for the longest sound waves, which phono3py's mesh samples poorly, gives 12% of the conductivity.", "Tunnelling isn't calculated again for the mean values without four-phonon scattering, with one isotope of each element and in grains, but is held at 0.17 W/(m K).", "By the fitted force constants, the lowest optical mode at Γ is 60 cm⁻¹, with 99% of its kinetic energy on Pd (55% on Pd3 and 44% on Pd2); and the lowest mode of the waves that double the cell, at Z, is 30 cm⁻¹, moving the atoms mostly perpendicular to c, with 52% of its kinetic energy on Se and 48% on Pd (22% on Pd3 and 15% on Pd2). Under 40 cm⁻¹ the fit can be off by tens of cm⁻¹, and can hide a weak instability.", "A separate calculation of its harmonic spectrum, by frozen waves, found no imaginary mode at its own wavevectors.", "The remaining notes are on the crystal's structure and ground state.", "The ground state's bands, in r²SCAN, touch or overlap only slightly, and that functional can close a real gap."]}, "run_times": {"this_property": ["Drawing of randomly displaced supercells: 2 s on 4 vCPUs (AMD EPYC).", "r²SCAN single point, 90 runs: from 31 s (48 atoms, 18 k-points) to 2.0 min (80 atoms, 36 k-points) on 16 vCPUs (AMD EPYC), summing to 99 min.", "phono3py and FourPhonon, phonon Boltzmann transport with three-phonon scattering and randomly sampled four-phonon processes, after a fit of force constants to given forces (16 atoms, 567 three-phonon q-points): 3.8 min on 16 vCPUs (AMD EPYC).", "Together these used 27 vCPU-hours."]}}